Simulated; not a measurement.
{"molecule": "VO(OH)2", "what": "The cross section and rate for the ionisation of dihydroxooxovanadium by electrons, with its polarisability, in the gas", "formula": "H2O3V", "ligands": {"OH": "hydroxo"}, "about": "Each species is calculated as one molecule in vacuum, in its lowest form found. Molecules are chosen to fill series, and some have never been made.", "series": ["The ions of MO(OH)2, in the gas", "The ions of V(O)X2, in the gas", "The ions of VO(OH)ₙ, in the gas"], "method": {"structure": "The lowest form found of the neutral, a doublet, from starts that the learned potential OrbMol-v2 proposed. It was relaxed in ωB97X-D3(BJ), in PySCF.", "cross_section": "The binary-encounter-Bethe (BEB) model of Kim and Rudd (Phys. Rev. A 50, 3954), a formula with no fitted constant, on the binding and kinetic energies of Hartree–Fock orbitals from PySCF 2.15.1. Those are in def2-TZVP. The level with the largest share (79%) of the orbital that ωB97X-D3(BJ)'s ion lacks is moved to ωB97M-V's vertical ionisation energy, as is any that lies above that, and the others keep Hartree–Fock's energies, which are often too deep. The rates depend strongly on those levels, so they're rougher than the peak. It's the total over all the ions that a collision gives, but leaves out excitation followed by autoionisation. Orbitals of like energies are listed together. Atoms beyond Ne have that basis uncontracted, and SBKJC core potentials, after Huo and Kim (Chem. Phys. Lett. 319, 576). Ionisation from those cores is left out.", "on_G₀W₀'s_levels": "The same sum, on ωB97X-D3(BJ)'s orbitals in that basis, with their binding energies from PySCF's G₀W₀ (density-fitted, by analytic continuation), and with no level moved. Each estimates a band of the photoelectron spectrum, without spin–orbit coupling, though beyond about 20 eV a real band often breaks up into satellites. Levels that DFT puts deeper than 40 eV only keep DFT's energies, and are marked so. A level's make-up is Löwdin's, in the free atoms' orbitals. Each spin has levels of its own, which only roughly stand for the ion's multiplets.", "dipole_and_polarisability": "ωB97M-V without its VV10 term, in PySCF, with all electrons in x2c-TZVPPall and diffuse functions. The polarisability is the electronic part alone, from the dipole in small static fields."}, "checks_against_measurements": ["On 1 measured peak cross section of a transition metal's compound, BEB on Hartree–Fock's levels is off by 0.30 Å² (2.0%), but that is too few to judge. BEB on G₀W₀'s levels is off by 9.7%.", "The rates, and the cross sections away from the peak, aren't checked.", "On 23 measured first photoelectron bands of transition metals' compounds (mostly closed shells), G₀W₀ is off by a mean of 0.25 eV (2.6%) and at most 0.7 eV, which passes the limit of 5% that was set beforehand. Their deeper levels aren't checked.", "On 16 measured polarisabilities (of hydrides, halides, three metallocenes and OsO4), ωB97M-V is off by a mean of 0.31 Å³ (3.6%), which passes the limit of 6% that was set beforehand, as do its trends. It had no case like this one, so this counts as unchecked."], "doubts": ["Some of these results are doubtful; see the notes after them."], "vertical_ionisation_energy_eV": {"ωB97M-V": 9.33, "PBE0-D3(BJ)": 9.22, "r²SCAN-D4": 8.81, "B2GP-PLYP-D3(BJ)": 8.39, "CCSD(T)": 8.88}, "Hartree–Fock_orbitals_[binding_eV,kinetic_eV,electrons]": [[12.4, 86.6, 1, "moved to the ionisation energy"], [12.5, 73.5, 1], [13.7, 60.1, 4], [13.9, 58.0, 1], [14.2, 59.0, 1], [14.5, 80.2, 1], [14.7, 60.0, 1], [15.3, 86.0, 1], [15.6, 62.8, 1], [15.8, 76.4, 1], [16.3, 76.6, 1], [17.5, 65.1, 1], [18.5, 56.1, 3], [18.8, 64.0, 1], [32.4, 84.3, 1], [35.3, 75.9, 4], [36.1, 84.5, 1], [54.4, 75.5, 1], [56.6, 72.9, 2], [59.9, 74.2, 2], [60.8, 75.1, 1], [88.8, 41.1, 1], [92.4, 41.2, 1], [559.6, 794.4, 6]], "BEB_cross_section_Å²": {"10 eV": 0.0252, "12 eV": 0.105, "15 eV": 0.434, "20 eV": 1.8, "30 eV": 4.17, "50 eV": 6.5, "70 eV": 7.39, "100 eV": 7.72, "200 eV": 6.83, "500 eV": 4.39, "1000 eV": 2.76}, "its_peak": {"eV": 101, "Å²": 7.72}, "BEB_rate_coefficient_for_Maxwellian_electrons_m³_per_s": {"kT = 2 eV": {"value": 8.2e-17, "with_the_methods'_highest_and_lowest_ionisation_energies": [8.2e-17, 1.2e-16]}, "kT = 3 eV": {"value": 8e-16, "with_the_methods'_highest_and_lowest_ionisation_energies": [8e-16, 9.7e-16]}, "kT = 5 eV": {"value": 6.4e-15, "with_the_methods'_highest_and_lowest_ionisation_energies": [6.4e-15, 7e-15]}, "kT = 10 eV": {"value": 4.1e-14, "with_the_methods'_highest_and_lowest_ionisation_energies": [4.1e-14, 4.2e-14]}}, "on_G₀W₀'s_levels": {"G₀W₀_levels_[binding_eV,kinetic_eV,electrons,make-up]": [[9.4, 99.0, 1, "60% V 3d, 25% O 2p"], [12.3, 58.1, 2, "98% O 2p"], [12.3, 64.8, 2, "97% O 2p"], [12.6, 73.4, 1, "86% O 2p"], [12.7, 63.4, 4, "83% O 2p"], [12.8, 85.1, 1, "68% O 2p, 23% V 3d"], [13.1, 67.7, 2, "72% O 2p, 28% V 3d"], [13.8, 74.2, 2, "68% O 2p, 26% V 3d"], [17.3, 59.7, 4, "70% O 2p"], [28.1, 87.7, 2, "84% O 2s"], [30.8, 75.8, 4, "75% O 2s"], [49.7, 74.2, 2, "98% V 3p", "DFT's"], [51.1, 73.5, 4, "97% V 3p", "DFT's"], [78.1, 40.8, 2, "97% V 3s", "DFT's"], [523.3, 793.9, 6, "100% O 1s", "DFT's"]], "BEB_cross_section_Å²": {"10 eV": 0.0199, "12 eV": 0.0905, "15 eV": 0.939, "20 eV": 2.76, "30 eV": 5.43, "50 eV": 8.02, "70 eV": 8.95, "100 eV": 9.21, "200 eV": 8.0, "500 eV": 5.07, "1000 eV": 3.18}, "its_peak": {"eV": 95, "Å²": 9.21}, "BEB_rate_coefficient_for_Maxwellian_electrons_m³_per_s": {"kT = 2 eV": 1.3e-16, "kT = 3 eV": 1.3e-15, "kT = 5 eV": 9.5e-15, "kT = 10 eV": 5.4e-14}, "agreement": "Its first level, at 9.39 eV, is 1% above ωB97M-V's vertical ionisation energy. Its peak is 19% above that on Hartree–Fock's levels, and its rate at kT = 3 eV is 60% above theirs."}, "in_ωB97M-V": {"dipole_moment_D": 0.27, "mean_polarisability_Å³": 6.58}, "atoms_in_ωB97X-D3(BJ)_Å": "V 0.000 0.000 0.000; O -1.475 -0.124 -0.507; O 0.385 -0.437 1.687; H -0.197 -0.757 2.379; O 1.266 0.573 -1.121; H 1.188 0.835 -2.040", "notes_on_the_results": {"doubts": ["ωB97M-V is 0.44 eV from CCSD(T) for the vertical ionisation energy, so the main value is unsure.", "CCSD(T) is unsure, since its triples move it by 0.88 eV for the vertical ionisation energy."]}, "run_times": ["ωB97X-D3(BJ) relaxations of a neutral species, with its vibrations, and its single points in four functionals and with spin–orbit coupling, and its ions at that structure, its Hartree–Fock orbitals and its dipole in small fields, in PySCF (6 atoms): 394 s on 4 vCPUs (AMD EPYC).", "ωB97X-D3(BJ) single points of a neutral and its cation, with the neutral's Hartree–Fock orbitals and G0W0 levels, in PySCF (6 atoms): 67 s on 4 vCPUs (AMD EPYC)."]}